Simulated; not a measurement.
{"formula": "ScRhAs", "space_group": "P-62m", "property": "surface energy and work function", "of": {"face": "(1 0 -1 0)", "termination": "Sc, with As at 0.49 Å beneath it as cut"}, "method": {"name": "r²SCAN on a slab", "program": "dft", "known_error": "In our r²SCAN tests, work functions were 0.2 eV too low on average and up to 0.7 (37 faces of 16 crystals), and five elements' mean surface energies within 21% of measurement; compounds' are untested."}, "notes": ["The surface stress is rough: in our test on one face of a metal, it went from 0.8 to 1.9 N/m with the mesh and the thickness.", "The cut breaks 15.5 Sc–As (2.78 Å), 15.5 Sc–Rh (2.94 Å), 15.5 Sc–Sc (3.42 Å) and 7.8 Rh–As (2.53 Å) bonds per nm², for the two new faces together.", "The slab is bare and stoichiometric. A learned potential (PET-OMat) chose its cut and starting positions, from which r²SCAN relaxed it. A reconstruction may have been missed, and no other thickness was tried."], "structure": {"cell": {"a": 6.595, "c": 3.902}, "sites": [["Sc", "3f", 0.4194, 0, 0], ["Rh", "3g", 0.7524, 0, 0.5], ["As", "1a", 0, 0, 0], ["As", "2d", "1/3", "2/3", 0.5]], "relaxed_in": "r²SCAN", "starting_structure": "a calculated one from the Open Quantum Materials Database", "slab": {"atoms": 27, "thickness_A": 17.1, "surface_cell": {"a": 3.9, "b": 6.59, "gamma": 90.0}}}, "values": {"surface_energy_J_per_m2": 1.65, "work_function_eV": 3.51, "tensile_surface_stress_averaged_over_directions_N_per_m": 3.1, "outer_atoms_move_out_from_slab_middle_A": {"Sc": -0.15}}, "ground_state": {"method": "r²SCAN", "program": "dft", "energy_above_hull_meV_per_atom": 0, "magnetic_order": "none"}, "notes_on_the_results": {"notes": ["Another cut of this face gives 1.54 J/m², as the mean of its two sides.", "Another cut of this face gives 1.53 J/m², as the mean of its two sides."]}, "run_times": {"this_property": ["The learned potential PET-OMat, first guess at the structure, which DFT may not use (9 atoms): 11 s on 4 vCPUs (Intel Xeon).", "The learned potential PET-OMat, screening and relaxations of candidate slabs, 3 runs (at most 112 atoms): from 20 s (1 face) to 4.8 min (11 faces) on 16 vCPUs (AMD EPYC), summing to 6.3 min.", "r²SCAN relaxation in a fixed cell, 5 runs (cell with vacuum): from 21 s (27 atoms, 36 k-points, 5 steps) to 2.6 min (45 atoms, 25 k-points, 6 steps) on 16 vCPUs, summing to 6.3 min.", "r²SCAN single point, 6 runs: from 15 s (27 atoms, 81 k-points, cell with vacuum) to 2.6 min (27 atoms, 126 k-points, cell with vacuum) on 16 vCPUs, summing to 6.9 min.", "r²SCAN single point, 3 runs (9 atoms): from 48 s (1,377 k-points) to 3.1 min (1,664 k-points) on 4 vCPUs (Intel Xeon), summing to 6.7 min.", "Together these used 5.7 vCPU-hours.", "These runs were for 5 cuts of its faces together."]}}